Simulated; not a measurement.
{"formula": "BiSc(BO3)2", "space_group": "R-3", "property": "Seebeck coefficient against doping and temperature", "of": {"carriers": "holes"}, "method": {"name": "Boltzmann equation at a constant relaxation time, on HSE06's bands with spin–orbit coupling, as our own script fitted them to its levels and r²SCAN's", "program": "The DFT code and BoltzTraP2 26.3.1", "known_error": "In our only tests with gaps over 1 eV in r²SCAN, on three oxides and TiCoSb, whose gaps reach 2.2 eV, it fell short of all 14 measured coefficients, typically by a third."}, "notes": ["BoltzTraP2 interpolated the bands from 332 k-points that symmetry leaves distinct, and misses further points near the edges by about 1 meV.", "Each mass is that of one parabolic band with as many holes and the same conductivity or Seebeck coefficient.", "The values without an axis are for grains of all orientations side by side.", "While one sign of carrier conducts, the coefficient depends on how the relaxation time changes with energy, and not on its length. The second set of values has scattering in proportion to the density of states, which in doped crystals missed measurements by more, nearly always falling short, and sometimes had the wrong sign.", "Doping only moves the Fermi level in the static crystal's bands, which is crude at 10²¹ per cm³. Phonon drag and polarons are left out, and whether the crystal can be so doped or so heated isn't calculated.", "The remaining notes are on the crystal's structure and ground state.", "With spin–orbit coupling a gap in r²SCAN is usually too narrow, so it needn't be nearer the real one than the gap without."], "caution": "Some of these results are doubtful; see the notes after them.", "values": {"net_doping_per_cm3": [1e+18, 1e+19, 1e+20, 1e+21], "seebeck_coefficient_microvolt_per_K": {"300 K": [727, 528, 332, 147], "600 K": [797, 599, 401, 205], "900 K": [826, 628, 430, 231]}, "seebeck_coefficient_with_scattering_by_density_of_states_microvolt_per_K": {"300 K": [671, 473, 279, 111], "600 K": [768, 570, 372, 185], "900 K": [819, 620, 423, 230]}, "seebeck_coefficient_by_axis_microvolt_per_K": {"a": {"300 K": [727, 529, 332, 148], "600 K": [798, 599, 401, 205], "900 K": [826, 628, 429, 231]}, "c": {"300 K": [724, 526, 330, 145], "600 K": [796, 597, 399, 203], "900 K": [826, 628, 430, 232]}}, "conductivity_over_relaxation_time_1e18_per_ohm_m_s": {"300 K": [0.014, 0.14, 1.4, 13], "600 K": [0.012, 0.12, 1.1, 11], "900 K": [0.0097, 0.097, 0.97, 9.2]}, "conductivity_over_relaxation_time_by_axis_1e18_per_ohm_m_s": {"a": {"300 K": [0.017, 0.17, 1.7, 15], "600 K": [0.014, 0.14, 1.4, 13], "900 K": [0.012, 0.12, 1.1, 11]}, "c": {"300 K": [0.0091, 0.091, 0.9, 8.2], "600 K": [0.0072, 0.072, 0.72, 6.7], "900 K": [0.006, 0.06, 0.6, 5.7]}}, "fermi_level_below_the_valence_band_top_eV": {"300 K": [-0.16, -0.1, -0.04, 0.04], "600 K": [-0.37, -0.25, -0.13, 0.0], "900 K": [-0.6, -0.42, -0.24, -0.05]}, "conductivity_mass_in_electron_masses": {"300 K": [2.0, 2.0, 2.0, 2.2], "600 K": [2.4, 2.4, 2.5, 2.6], "900 K": [2.9, 2.9, 2.9, 3.1]}, "seebeck_mass_in_electron_masses": {"300 K": [6.1, 6.1, 6.1, 5.9], "600 K": [5.3, 5.3, 5.2, 5.0], "900 K": [4.4, 4.4, 4.4, 4.2]}, "highest_power_factor_over_relaxation_time_1e10_W_per_m_K2_s": {"300 K": 28, "600 K": 45, "900 K": 49}, "doping_at_that_power_factor_per_cm3": {"300 K": 8e+20, "600 K": 1e+21, "900 K": 1e+21}, "seebeck_coefficient_at_that_power_factor_microvolt_per_K": {"300 K": 161, "600 K": 205, "900 K": 231}, "gap_of_these_bands_eV": 4.25}, "structure": {"cell": {"a": 4.949, "c": 16.133}, "sites": [["Bi", "3a", 0, 0, 0], ["Sc", "3b", 0, 0, 0.5], ["B", "6c", 0, 0, 0.2438], ["O", "18f", 0.0341, 0.2937, 0.2448]], "relaxed_in": "r²SCAN", "starting_structure": "a calculated one, made by putting other elements into a structure from the Materials Project or the Crystallography Open Database and relaxing it with the learned potential PET-OMat"}, "ground_state": {"method": "r²SCAN", "program": "dft", "energy_above_hull_meV_per_atom": 0, "magnetic_order": "none"}, "notes_on_the_results": {"notes": ["The bands are r²SCAN's, corrected by a fit to HSE06's own levels at 50 k-points. Near the edges the fit misses a point that is left out of it by about 2 meV, on average.", "The bands have a gap of 4.25 eV, against a gap of 3.40 eV in r²SCAN with spin–orbit coupling.", "Within 0.3 eV of their top, the valence bands have maxima at a point near k = (0.19, 0.15, 0.6) (6 valleys). Here k is in the reciprocal axes of the conventional cell. Valleys with a barrier of under 15 meV between them count as one.", "The highest power factor is sought among the dopings of 10¹⁷ to 10²¹ per cm³ that give the coefficient the carriers' own sign, and leave the Fermi level within 0.5 eV of the gap. At 600 and 900 K it is still rising at one of those limits.", "The remaining notes are on the crystal's structure and ground state.", "Without spin–orbit coupling, a wide gap in r²SCAN of an oxide of Bi is typically within about 10% of the measured edge of absorption."]}, "run_times": {"this_property": ["r²SCAN+SOC single point with band energies, 4 runs (10 atoms, 98 k-points): from 10 s (bands at 74 k-points) to 23 s (bands at 153 k-points) on 16 vCPUs (AMD EPYC), summing to 57 s.", "r²SCAN+SOC single point with band energies (10 atoms, 98 k-points, bands at 4 k-points): 9 s on 4 vCPUs (Intel Xeon).", "Gaussian-process model of a hybrid's correction to the bands, 3 runs: 1 to 2 s each on 4 vCPUs (Intel Xeon), summing to 4 s.", "HSE06+SOC single point with band energies, 2 runs (10 atoms, 4×4×4 k-mesh, light settings): 56 s (bands at 16 k-points) and 74 s (bands at 20 k-points) on 16 vCPUs (AMD EPYC).", "BoltzTraP2, band interpolation and Boltzmann transport (10 atoms, 3 bands, 332 irreducible k-points): 5 s on 4 vCPUs (Intel Xeon).", "BoltzTraP2, band interpolation and search for valleys (10 atoms, 3 bands, 332 irreducible k-points): 3 s on 4 vCPUs (Intel Xeon).", "Together these used 51 vCPU-minutes."]}}